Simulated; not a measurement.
{"formula": "Ca2YPaSb4", "space_group": "P2/m", "property": "relaxed structure and formation energy", "method": {"name": "r²SCAN+rVV10", "program": "dft", "known_error": "On compounds of Pa to Cm in our tests, with or without rVV10, it missed over 50 measured formation enthalpies by 0.07 to 0.08 eV per atom and 147 volumes by 2.2% on average. Its competing phases and elements may have used any of our builds. Put on one zero, their energies agreed within 0.13 meV per atom in nine of ten, but about one magnetic run in fifty ended in another state."}, "notes": ["A learned potential took the relaxation's first steps, and DFT finished it. No distortion of lower symmetry was looked for, except any that an order of spins or orbitals brings, so the crystal may be unstable against one.", "The values with spin–orbit coupling rest on a further run, with no atom moved. All the others leave it out. With Pa to Cm we haven't tested the coupling's effect on the formation energy against measurement, and it can differ much between functionals and between programs.", "The hull is built from a list of measured and predicted phases of these elements, in the same method. Most of those were relaxed by a learned potential and then loosely by DFT, which in a few left the potential's cell as it was.", "In our tests the cohesive energies of 22 transition metals missed by 0.4 eV per atom on average, and a compound carries its elements' errors in proportion.", "In our tests the cohesive energies of Th to Cm missed by up to 1 eV per atom.", "A label such as Ca1 counts that element's sites, in the structure's order.", "Our list of phases has no other structure of this formula, so none was compared.", "Few compounds of Pa have been made, so a missing competing phase is likelier than usual.", "Protactinium has no stable isotope, so this crystal is radioactive.", "Its two gaps alone don't show whether spin–orbit coupling has inverted the bands.", "With spin–orbit coupling a gap in r²SCAN+rVV10 is usually too narrow, unless the bands are inverted, so it needn't be nearer the real one than the gap without."], "caution": "Some of these results are doubtful; see the notes after them.", "values": {"formation_energy_eV_per_atom": -1.109, "energy_above_hull_meV_per_atom": 7, "cohesive_energy_eV_per_atom": 4.46, "band_gap_eV": 0.39, "gap_is_direct": true, "least_direct_gap_eV": 0.39, "density_g_per_cm3": 5.97, "volume_Å3_per_atom": 30.86, "magnetic_order": "none", "formation_energy_with_spin_orbit_eV_per_atom": -1.125, "band_gap_with_spin_orbit_eV": 0.26, "least_direct_gap_with_spin_orbit_eV": 0.26, "dimensions_of_bonding": 3, "is_polar": false, "nearest_neighbours_Å": {"Pa–Sb": 3.03, "Y–Sb": 3.1, "Ca–Sb": 3.16}, "neighbours": {"Ca1": "6 Sb at 3.22 Å [octahedron]", "Ca2": "6 Sb (2 at 3.16 and 4 at 3.18 Å) [octahedron, angles 87 to 93°]", "Y": "6 Sb (2 at 3.10 and 4 at 3.11 Å) [octahedron]", "Pa": "6 Sb (2 at 3.03 and 4 at 3.07 Å) [octahedron, angles 87 to 93°]", "Sb1": "1 Pa at 3.03 Å, 2 Y at 3.11 Å and 3 Ca (2 at 3.18 and 1 at 3.22 Å)", "Sb2": "2 Pa at 3.07 Å, 1 Y at 3.10 Å and 3 Ca (1 at 3.16 and 2 at 3.22 Å)"}, "lowest_mixture_of_other_formulas": [{"formula": "Ca2PaSb3", "space_group": "Fddd", "share_of_atoms": 0.75, "formation_energy_eV_per_atom": -1.021, "structure_is_from": "Alexandria"}, {"formula": "YSb", "space_group": "Fm-3m", "share_of_atoms": 0.25, "formation_energy_eV_per_atom": -1.405, "structure_is_from": "the Materials Project"}], "energy_above_that_mixture_meV_per_atom": 7}, "structure": {"cell": {"a": 7.629, "b": 4.454, "c": 7.7, "beta": 109.33}, "sites": [["Ca", "1a", 0, 0, 0], ["Ca", "1e", 0.5, 0.5, 0], ["Y", "1f", 0, 0.5, 0.5], ["Pa", "1g", 0.5, 0, 0.5], ["Sb", "2m", 0.2516, 0, 0.7367], ["Sb", "2n", 0.2594, 0.5, 0.2645]], "relaxed_in": "r²SCAN+rVV10", "before_relaxation": {"source": "a calculated one from the Alexandria database", "space_group": "P2/m", "cell": {"a": 7.668, "b": 4.476, "c": 7.751, "beta": 109.29}, "sites": [["Ca", "1a", 0, 0, 0], ["Ca", "1e", 0.5, 0.5, 0], ["Y", "1f", 0, 0.5, 0.5], ["Pa", "1g", 0.5, 0, 0.5], ["Sb", "2m", 0.2519, 0, 0.7361], ["Sb", "2n", 0.2599, 0.5, 0.2654]]}}, "notes_on_the_results": {"notes": ["With a gap as narrow as this crystal's, r²SCAN+rVV10 can put the wrong valley lowest, as it does in Ge.", "The formation energy is relative to fcc Ca, hcp Y (ferromagnetic in r²SCAN+rVV10, unlike the real metal; the moments lower that metal by about 40 meV per Y atom), tetragonal Pa and rhombohedral Sb.", "The relaxed crystal is itself among the listed phases, one from Alexandria.", "No moments survive from a start with parallel spins.", "The band gap is direct, at Γ.", "In r²SCAN+rVV10, a gap as narrow as this crystal's is often half the real one, or less."]}, "run_times": {"relaxation_and_ground_state": ["The learned potential PET-MAD, first guess at the structure, which DFT may not use (8 atoms): 9 s on 4 vCPUs (Intel Xeon).", "r²SCAN+rVV10 single point, 6 runs (8 atoms): from 10 s (36 k-points, spin-polarised) to 25 s (192 k-points) on 4 vCPUs, summing to 91 s.", "r²SCAN+rVV10 relaxation (8 atoms, 80 k-points, 4 steps): 17 s on 16 vCPUs (Intel Xeon).", "r²SCAN+rVV10 single point with band energies (8 atoms, 96 k-points, bands at 134 k-points): 8 s on 16 vCPUs (AMD EPYC).", "r²SCAN+rVV10 single point with band energies (8 atoms, 96 k-points, bands at 5 k-points): 15 s on 4 vCPUs (Intel Xeon).", "r²SCAN+rVV10+SOC single point with band energies, 2 runs (8 atoms, 54 k-points): 8 s (with a search for the band edges over many further k-points) and 19 s (bands at 12 k-points) on 16 vCPUs.", "Together these used 22 vCPU-minutes."]}}